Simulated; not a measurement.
{"formula": "NaPuCl4", "space_group": "P4/mmm", "property": "Bader charges", "method": {"name": "r²SCAN+U (U = 1 eV on Pu), with Bader's analysis of the density", "program": "our DFT code", "known_error": "In our tests on over 100 crystals, our DFT code's and VASP's mean charges of an element differed by 0.01 e in the median, and by about 0.3 e at most, in perchlorates, where our DFT code's match a calculation with all the electrons."}, "notes": ["A Bader charge is not an oxidation state: in a salt it's usually smaller, and in an alloy it also counts how the atoms share the space.", "Our own script averages the atoms' charges, and gives any maximum of the density on a bond between two like atoms of a non-metal or metalloid to those atoms.", "The values leave out spin–orbit coupling.", "The remaining notes are on the crystal's structure and ground state.", "With spin–orbit coupling a gap in r²SCAN+U is usually too narrow, so it needn't be nearer the real one than the gap without.", "r²SCAN+U can choose the wrong magnetic order, or give one to a crystal that really has none."], "caution": "The crystal's structure or ground state is in some doubt; see the notes after the results.", "values": {"mean_charges_e": {"Na": 0.9, "Pu": 2.1, "Cl": -0.75}, "mean_basin_volumes_Å3": {"Na": 9.8, "Pu": 20.2, "Cl": 30.1}}, "structure": {"cell": {"a": 4.737, "c": 6.824}, "sites": [["Na", "1a", 0, 0, 0], ["Pu", "1d", 0.5, 0.5, 0.5], ["Cl", "4i", 0, 0.5, 0.2606]], "relaxed_in": "r²SCAN+U (U = 1 eV on Pu)", "starting_structure": "a calculated one from the Alexandria database"}, "ground_state": {"method": "r²SCAN+U", "program": "our DFT code", "energy_above_hull_meV_per_atom": 26, "magnetic_order": "ferromagnetic", "kind_of_order_is_decided_in_this_method": false}, "notes_on_the_results": {"notes": ["The remaining notes are on the crystal's structure and ground state.", "The ground state's moments on plutonium are the spins alone, without the orbital moments that spin–orbit coupling brings. The real moments on plutonium, and their order, may be quite different, or they may vanish.", "The magnetic order is undecided, since the lowest states are too close to rank with confidence.", "An order of the f orbitals strains the crystal by up to 0.9% and shifts atoms by up to 0.03 Å, which is averaged out in the structure that is given."]}, "run_times": {"this_property": ["Our DFT code, r²SCAN+U single point with Bader charges (6 atoms, 240 k-points, spin-polarised): 1.7 min on 4 vCPUs (Intel Xeon)."]}}